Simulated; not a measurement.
{"formula": "Sr4CaTe5", "space_group": "I4/mmm", "property": "relaxed structure and formation energy", "method": {"name": "r²SCAN+rVV10", "program": "dft", "known_error": "On compounds with a large volume per atom in our tests, it missed measured formation enthalpies by 0.06 eV per atom and volumes by 1.7% on average. Its competing phases and elements may have used any of our builds. Put on one zero, their energies agreed within 0.13 meV per atom in nine of ten, but about one magnetic run in fifty ended in another state."}, "notes": ["A learned potential took the relaxation's first steps, and DFT finished it. No distortion of lower symmetry was looked for, except any that an order of spins or orbitals brings, so the crystal may be unstable against one.", "The values with spin–orbit coupling rest on a further run, with no atom moved. All the others leave it out.", "The hull is built from a list of measured and predicted phases of these elements, in the same method. Most of those were relaxed by a learned potential and then loosely by DFT, which in a few left the potential's cell as it was.", "A label such as Sr1 counts that element's sites, in the structure's order.", "The formation energy is relative to fcc Sr (ferromagnetic in r²SCAN+rVV10, unlike the real metal; the moments lower that metal by about 8 meV per Sr atom), fcc Ca and trigonal Te.", "Our list of phases has no other structure of this formula, so none was compared.", "The gap in r²SCAN+rVV10 is typically 20 to 30% too narrow, by our tests.", "With spin–orbit coupling a gap in r²SCAN+rVV10 is usually too narrow, so it needn't be nearer the real one than the gap without."], "values": {"formation_energy_eV_per_atom": -2.007, "energy_above_hull_meV_per_atom": 10, "cohesive_energy_eV_per_atom": 4.26, "band_gap_eV": 2.03, "gap_is_direct": false, "least_direct_gap_eV": 2.09, "density_g_per_cm3": 4.73, "volume_Å3_per_atom": 36.09, "magnetic_order": "none", "formation_energy_with_spin_orbit_eV_per_atom": -1.999, "band_gap_with_spin_orbit_eV": 1.76, "least_direct_gap_with_spin_orbit_eV": 1.82, "dimensions_of_bonding": 3, "is_polar": false, "nearest_neighbours_Å": {"Ca–Te": 3.21, "Sr–Te": 3.26}, "neighbours": {"Sr1": "6 Te (4 at 3.31, 1 at 3.34 and 1 at 3.35 Å) [SrTe₆ octahedron]", "Sr2": "6 Te (1 at 3.26, 4 at 3.31 and 1 at 3.33 Å) [SrTe₆ octahedron]", "Ca": "6 Te (2 at 3.21 and 4 at 3.31 Å) [CaTe₆ octahedron]", "Te1": "2 Sr at 3.26 Å and 4 Ca at 3.31 Å", "Te2": "1 Ca at 3.21 Å and 5 Sr (4 at 3.31 and 1 at 3.35 Å)", "Te3": "6 Sr (4 at 3.31, 1 at 3.33 and 1 at 3.34 Å)"}, "lowest_mixture_of_other_formulas": [{"formula": "SrTe", "space_group": "Fm-3m", "share_of_atoms": 0.8, "formation_energy_eV_per_atom": -2.04, "structure_is_from": "the Materials Project"}, {"formula": "CaTe", "space_group": "Fm-3m", "share_of_atoms": 0.2, "formation_energy_eV_per_atom": -1.927, "structure_is_from": "the Materials Project"}], "energy_above_that_mixture_meV_per_atom": 10}, "structure": {"cell": {"a": 4.676, "c": 33.005}, "sites": [["Sr", "4e", 0, 0, 0.199], ["Sr", "4e", 0, 0, 0.4011], ["Ca", "2a", 0, 0, 0], ["Te", "2b", 0, 0, 0.5], ["Te", "4e", 0, 0, 0.0974], ["Te", "4e", 0, 0, 0.3002]], "relaxed_in": "r²SCAN+rVV10", "before_relaxation": {"source": "a calculated one from the Alexandria database", "space_group": "I4/mmm", "cell": {"a": 4.715, "c": 33.277}, "sites": [["Sr", "4e", 0, 0, 0.199], ["Sr", "4e", 0, 0, 0.4012], ["Ca", "2a", 0, 0, 0], ["Te", "2b", 0, 0, 0.5], ["Te", "4e", 0, 0, 0.0973], ["Te", "4e", 0, 0, 0.3002]]}}, "notes_on_the_results": {"notes": ["Through its 6 Te, Sr1 shares edges with 12 Sr, and corners with 5 Sr (Sr–Te–Sr 179 to 180°) and 1 Ca. Through its 6 Te, Sr2 shares edges with 8 Sr and 4 Ca, and corners with 6 Sr (Sr–Te–Sr 178 to 180°). Through its 6 Te, Ca shares edges with 8 Sr and 4 Ca, and corners with 2 Sr and 4 Ca (Ca–Te–Ca 180°).", "The relaxed crystal is itself among the listed phases, one from Alexandria.", "No moments survive from a start with parallel spins.", "The band gap is indirect, from Γ to the zone-boundary point k = (0, 0, 1). At their nearest, the two edges' k-points lie 0.19 Å⁻¹ apart. The least direct gap lies at a point near k = (0, 0, 0.44). Here k is in the reciprocal axes of the conventional cell."]}, "run_times": {"relaxation_and_ground_state": ["The learned potential PET-MAD, first guess at the structure, which DFT may not use (10 atoms): 11 s on 4 vCPUs (AMD EPYC).", "r²SCAN+rVV10 single point, 2 runs (10 atoms, 25 k-points): 9 s and 12 s (spin-polarised) on 4 vCPUs (AMD EPYC).", "r²SCAN+rVV10 relaxation (10 atoms, 25 k-points, 5 steps): 18 s on 4 vCPUs (AMD EPYC).", "r²SCAN+rVV10 relaxation (10 atoms, 128 k-points, 2 steps): 9 s on 16 vCPUs (AMD EPYC).", "r²SCAN+rVV10 single point with band energies (10 atoms, 25 k-points, bands at 49 k-points): 9 s on 16 vCPUs (AMD EPYC).", "r²SCAN+rVV10 single point with band energies (10 atoms, 25 k-points, bands at 29 k-points): 16 s on 4 vCPUs (AMD EPYC).", "r²SCAN+rVV10+SOC single point with band energies, 2 runs (10 atoms, 25 k-points): 12 s (bands at 10 k-points) and 15 s (with a search for the band edges over many further k-points) on 16 vCPUs (AMD EPYC).", "Together these used 16 vCPU-minutes."]}}